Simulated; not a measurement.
{"formula": "MgSb2F12", "space_group": "C2", "property": "refractive index and optical absorption", "method": {"name": "r²SCAN+rVV10 by independent particles, moved to HSE06's gap, without excitons, local fields, phonons or spin–orbit coupling", "program": "dft", "known_error": "In our tests on 54 crystals with direct gaps over 1.2 eV, it missed the refractive index measured below the gap by 3% on average, while Abbe numbers were about a quarter too high, and absorption near the edge was often only half the measured."}, "notes": ["Local fields would lower the index and the absorption most for light polarised perpendicular to its layers. In our tests on four layered semiconductors, that index less the one within the layers was 0.2 to 0.6 too high, so a large birefringence may be half the real one, and a small one many times too small or of the wrong sign. If p, d or f levels of Sb form a band edge, spin–orbit coupling mixes them, which can shrink the spread between polarisations.", "The onsets rest on HSE06's gap, which is too narrow in such halides, and leave out excitons, which lower a real edge and so take back part of that error. In our tests on five, that gap lay from 1.5 eV under the measured edge of absorption to 0.3 above it.", "The remaining notes are on the crystal's structure and ground state.", "The gap of a halide in r²SCAN+rVV10 is typically 25 to 35% too narrow, by our tests."], "caution": "The crystal's structure or ground state is in some doubt; see the notes after the results.", "structure": {"cell": {"a": 4.894, "b": 8.456, "c": 9.285, "beta": 100.61}, "sites": [["Mg", "2a", 0, 0, 0], ["Sb", "4c", 0.0932, 0.6668, 0.2653], ["F", "4c", 0.0931, 0.8254, 0.8723], ["F", "4c", 0.1255, 0.5188, 0.872], ["F", "4c", 0.1487, 0.1558, 0.8724], ["F", "4c", 0.1986, 0.6712, 0.6326], ["F", "4c", 0.202, 0.3289, 0.6339], ["F", "4c", 0.2149, 0.0009, 0.6329]], "relaxed_in": "r²SCAN+rVV10", "starting_structure": "a guess, made by putting other elements into another crystal's structure, and relaxing or resizing it with learned potentials"}, "values": {"refractive_index_at_long_wavelengths": 1.46, "electronic_permittivity": 2.15, "refractive_index_at_589_nm": 1.47, "birefringence_at_long_wavelengths": 0.007, "birefringence_at_589_nm": 0.007, "abbe_number": 82, "onset_of_direct_absorption_at_1_per_μm_eV": 6.94, "onset_above_band_gap_eV": 0.04, "onset_of_direct_absorption_at_10_per_μm_eV": 7.64, "direct_absorption_at_589_nm_per_μm": 0, "efficiency_of_an_ideal_solar_cell_0.5_μm_thick_by_direct_absorption_percent": 0.0}, "ground_state": {"method": "r²SCAN+rVV10", "program": "dft", "energy_above_hull_meV_per_atom": 9, "magnetic_order": "none"}, "notes_on_the_results": {"notes": ["Every transition is moved up by 1.49 eV, which makes the least direct gap 6.90 eV, as in HSE06. That is also its band gap.", "The transition across r²SCAN+rVV10's least direct gap, at Γ, is allowed: its Kane energy 2|p|²/m is 1.15 eV, as a mean over polarisations. That is summed over the 2 transitions within about 0.03 eV of the lowest.", "Some polarisation reaches 1 per μm at 6.91 eV, and at 7.25 eV all of them do, a spread of 0.34 eV. The first polarisation lies along a and the last perpendicular to the ab plane, 89° apart.", "Up to 14 eV, the mean ε₂, smoothed by 0.1 eV, has peaks of 1.1 at 9.1 eV and 3.1 at 12.0 eV.", "The remaining notes are on the crystal's structure and ground state.", "The crystal's relaxation began in space group P1 with 15 atoms in the primitive cell, and ended within 0.03 Å of the higher symmetry of space group C2.", "The crystal lies 9 meV per atom above another structure of this formula, one built by analogy with a form of MnSb₂F₁₂, in space group P-1."]}, "run_times": {"this_property": ["HSE06 single point with band energies (15 atoms, 32 k-points, bands at 5 k-points): 24 s on 16 vCPUs (AMD EPYC).", "r²SCAN+rVV10 single point with independent-particle optics (15 atoms, 108 k-points, 105 bands, k·p interpolation between the k-points): 31 s on 16 vCPUs (AMD EPYC).", "r²SCAN+rVV10 single point with independent-particle optics (15 atoms, 108 k-points, 1 k-point for the optics, 28 empty bands): 21 s on 16 vCPUs (AMD EPYC).", "Together these used 20 vCPU-minutes."]}}